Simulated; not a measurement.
{"step": "CH2NH* → CH2* + NH*", "face": "TiN(100)", "about": "Part of a network of reactions for the thermal atomic layer deposition of TiN on itself. The slab was cut from the crystal at rev-vdW-DF2's lattice (a = 4.230 Å), and is 6.4 Å thick, with its lowest 50% of atoms held and N and Ti outermost. In rev-vdW-DF2 it had the lowest surface energy of 6 endings with the film's own formula, of 6 low-index faces that aren't polar, each in its smallest cell. In rev-vdW-DF2's tests of this slab with Cl, CO and an adatom, a finer k-mesh than the energies' moved an energy of adsorption by up to 0.03 eV (1.4%), a wider cell (where the site was the same) by 0.010 eV (0.5%), and more held layers by 0.12 eV (6.2%), where the percentages are of those energies' mean size. Its low work function can bring the program's warning of density in the vacuum, but 7.5 Å more vacuum moved the energies of NH₃, NH₂ and Br by under 0.001 eV (0.1% of their binding). Vibrations are taken on a rigid slab, so by the reduced mass the stretch of a bond to one of its N, other than H's, can be a quarter or more too low.", "method": "Plane-wave PAW DFT in our DFT code. rev-vdW-DF2 made the structures and vibrations, from starts that learned potentials proposed, and r²SCAN+rVV10, optB88-vdW and RPBE are single points on those structures. optB88-vdW is close kin to rev-vdW-DF2, so their agreement shows little, and RPBE has no dispersion, so it binds large fragments too weakly. A star marks what is adsorbed. Each fragment is alone in its cell on a clean face, where a film that grows is crowded and rough. Energies are electronic, with no zero-point energy unless they say so. The slab is Ti48N48, with its lowest 48 atoms held, in a cell of 1.07 nm² by 22.5 Å, with a dipole correction. Its k-mesh is 2×2 shifted for structures and 3×3 for energies, which are extrapolated from a Gaussian smearing of 0.2 eV. Each energy had a search for lower electronic states. rev-vdW-DF2's also tested for a magnet, and the other methods have spin only where it found one. Wavenumbers are with the slab held still, so by the reduced mass the stretch of a bond to one of its atoms is too low, by up to about half where that atom is much the lighter. Reactants and products are each at their lowest found, and apart, from runs that aren't among those timed here. Free molecules and solids were relaxed in rev-vdW-DF2 too, in cells and meshes of their own, and each method has one cutoff for them and the slab. Atoms count as bonded within 1.22 times the sum of their covalent radii plus 0.1 Å, and hollows of different stacking aren't told apart.", "search": "The learned potential PET-MAD began 18 scans and 40 guesses with the bonds half made, and refined the lowest, which it also tried at 24 other places. Another learned potential climbed from 32 copies of the lowest tops. DFT tried 3 of the lowest paths, and a lower one may exist. Moves between sites and conformers are taken to be faster than the step. One calculator jumped between all these structures, which is the likely cause of any warning on its trajectory's energy.", "known_errors": ["Against 15 barriers of small molecules on Ru, Rh, Ir and NiAl, derived from measurements (three are those of functionals that match molecular beams, one of them RPBE), the mean absolute error was 0.41 eV (46% of the mean size) in rev-vdW-DF2, 0.50 (55%) in r²SCAN+rVV10, 0.35 (39%) in optB88-vdW and 0.16 (18%) in RPBE. On average rev-vdW-DF2 put the 7 from the gas 0.56 eV (77%) too low, the 5 splittings on the surface 0.29 eV (31%) too low and the 3 recombinations 0.28 eV (22%) too high. In rev-vdW-DF2, 29 differences between them of over 0.2 eV (0.87 on average) were 58% off, and 86% had the right sign. So rev-vdW-DF2 missed our pass mark (0.2 eV and 25%, with differences under 50% off and 85% right in sign). RPBE met it. Trends between faces are barely tested. No measured case had a halogen, a precursor or a large ligand, or was on Mo or a silicide.", "A random 162 steps were searched again on PET-MAD alone, about three times as hard and from another seed. In rev-vdW-DF2 its top was over 0.1 eV lower (about 14% of a typical barrier) in 24, and that much higher in 11. Only 10 of the lower ones were converged saddles that lead to the products, and those were at most 0.5 eV lower.", "As a test of the program alone, VASP made r²SCAN+rVV10 single points on the same structures for 1099 steps of smaller fragments without spin. Its barriers differed from our DFT code's by a mean 0.004 eV (0.6% of their mean size), and by at most 0.03."], "outcome": "The top is a saddle that was converged on DFT's forces, with a negative curvature along its mode. DFT relaxations from its two sides gave the structures before and after it. Those could stop at 0.05 eV/Å, so either may be a shelf and no true minimum.", "top_above_the_reactants_eV": {"rev-vdW-DF2": 1.88, "r²SCAN+rVV10": 1.59, "optB88-vdW": 1.69, "RPBE": 1.72, "range": "0.29 eV, 17% of their mean size (0.29 eV without RPBE)"}, "top_above_the_free_molecule_eV": {"rev-vdW-DF2": 0.84, "r²SCAN+rVV10": 0.45, "optB88-vdW": 0.59, "RPBE": 1.24, "range": "0.79 eV, 101% of their mean size (0.39 eV without RPBE)", "signs": "agree"}, "reaction_energy_eV": {"rev-vdW-DF2": 1.17, "r²SCAN+rVV10": 0.94, "optB88-vdW": 1.11, "RPBE": 1.21, "range": "0.27 eV, 24% of their mean size (0.23 eV without RPBE)", "signs": "agree"}, "rates": {"about": "By transition-state theory, at kT/h over the highest in free energy of the top and the two sides, with no tunnelling, diffusion or count of equivalent paths. Where two fragments meet, a constant is per site, and is to be multiplied by both coverages. The adsorbate's atoms vibrate harmonically on a rigid slab, with imaginary modes and those under 50 cm⁻¹ raised to that, which understates the entropy of what is loosely bound.", "°C": [200, 300, 400], "forward": {"rev-vdW-DF2_zero_point_change_to_the_top_eV": -0.19, "rev-vdW-DF2_prefactor_over_the_top_at_300_°C_per_s": "4.9e+12", "log10_rate_constant_per_s": {"rev-vdW-DF2": [-5.4, -2.1, 0.2], "r²SCAN+rVV10": [-2.3, 0.4, 2.3], "optB88-vdW": [-3.4, -0.5, 1.6], "RPBE": [-3.7, -0.7, 1.4], "range": [3.1, 2.5, 2.1], "range_without_RPBE": [3.1, 2.5, 2.1]}}, "backward": {"rev-vdW-DF2_zero_point_change_to_the_top_eV": -0.08, "rev-vdW-DF2_prefactor_over_the_top_at_300_°C_per_s": "1.3e+13", "log10_rate_constant_per_s": {"rev-vdW-DF2": [6.3, 7.6, 8.5], "r²SCAN+rVV10": [7.0, 8.2, 9.0], "optB88-vdW": [7.7, 8.7, 9.5], "RPBE": [8.5, 9.4, 10.0], "range": [2.2, 1.8, 1.5], "range_without_RPBE": [1.4, 1.1, 1.0]}}, "from_the_gas": {"about": "Of an ideal gas that is trapped at every collision, and then either leaves or takes this step, on 15 sites a nm².", "collisions_per_site_and_s_at_10_Pa": [15000.0, 14000.0, 13000.0], "log10_chance_per_collision": {"rev-vdW-DF2": [-11.4, -9.9, -8.8], "r²SCAN+rVV10": [-7.3, -6.5, -5.9], "optB88-vdW": [-8.8, -7.7, -6.9], "RPBE": [-15.8, -13.5, -11.8], "range": [8.5, 7.0, 5.9], "range_without_RPBE": [4.1, 3.4, 2.9]}}}, "in_rev-vdW-DF2": {"apart": {"CH2NH*": "N to 1 Ti", "CH2*": "C to 1 N and 1 Ti", "NH*": "N to 1 Ti"}, "along_the_path": {"before": {"eV_against_the_top_on_the_structures_mesh": -1.73, "parting_C1–N4_Å": 1.46, "bonded": "C to 1 Ti; N to 1 Ti"}, "top": {"eV_against_the_top_on_the_structures_mesh": 0.0, "parting_C1–N4_Å": 3.27, "bonded": "C to 1 Ti; N to 1 Ti"}, "after": {"eV_against_the_top_on_the_structures_mesh": -0.01, "parting_C1–N4_Å": 3.51, "bonded": "C to 1 Ti; N to 1 Ti"}}, "at_the_top": {"bonds_to_the_slab_Å": {"C1–Ti(s)": [1.99], "N4–Ti(s)": [1.72]}, "own_bonds_Å": {"C1–H2": 1.1, "C1–H3": 1.1, "N4–H5": 1.02}, "bader_charge_e": -1.36, "bader_charges_e": {"C1": -0.54, "H2": -0.0, "H3": -0.01, "N4": -1.16, "H5": 0.35}, "work_function_eV": {"clean": 3.17, "with_it": 3.88}, "d_band_centre_of_the_bonded_atoms_when_clean_eV": 0.79, "largest_move_of_a_slab_atom_Å": 0.62, "wavenumbers_cm-1": "10i 140 160 166 192 421 474 490 516 692 772 1294 2938 3017 3466", "structure_Å": "C1 0.00 0.00 2.16; H2 -0.45 0.78 2.80; H3 0.47 -0.78 2.78; N4 1.77 2.75 2.17; H5 1.82 2.78 3.19; Ti(s) -0.01 0.09 0.18; Ti(s) 1.68 2.62 0.47"}}, "notes": ["No barrier was sought between the gas and its adsorbed state."], "run_times": ["a search for a fragment's poses with the learned potential PET-MAD (101 atoms): 174 s on 16 vCPUs (AMD EPYC).", "a search for a step's saddles with the learned potential PET-MAD (101 atoms): 986 s on 16 vCPUs (AMD EPYC).", "rev-vdW-DF2 search for a saddle and its ends in our DFT code, with the learned potential PET-MAD choosing the steps, 2 runs (101 atoms): 557 to 1,217 s each on 16 vCPUs (AMD EPYC, Intel Xeon).", "rev-vdW-DF2 relaxation of a slab in our DFT code (96 atoms): 72 s on 16 vCPUs (Intel Xeon).", "rev-vdW-DF2 single point on a slab in our DFT code, with a search for lower electronic states, 3 runs (96 to 101 atoms): 50 to 650 s each on 16 vCPUs (AMD EPYC, Intel Xeon).", "r²SCAN+rVV10 single point on a slab in our DFT code, with a search for lower electronic states, 2 runs (96 to 101 atoms): 131 to 165 s each on 16 vCPUs (AMD EPYC).", "optB88-vdW single point on a slab in our DFT code, with a search for lower electronic states, 2 runs (96 to 101 atoms): 60 to 105 s each on 16 vCPUs (AMD EPYC, Intel Xeon).", "RPBE single point on a slab in our DFT code, with a search for lower electronic states, 2 runs (96 to 101 atoms): 38 to 47 s each on 16 vCPUs (AMD EPYC, Intel Xeon).", "searches for saddles and their ends with a learned potential, and not DFT (101 atoms): 12 s on one shared H100.", "rev-vdW-DF2 force constants of an adsorbate by finite differences in our DFT code (101 atoms): 777 s on 16 vCPUs (Intel Xeon)."]}